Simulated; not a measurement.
{"formula": "C4H8Cl2GeO2", "space_group": "C2/c", "property": "point defect", "of": {"defect": "H vacancy", "site": ["H", "8f", 0.1211, 0.3599, 0.9066]}, "method": {"name": "r²SCAN+rVV10 supercell at one k-point, searched from several starting structures in PBEsol, corrected for its size, and set against HSE06's band edges", "program": "VASP 6.6.1, with our DFT code for the band edges and the permittivity, and pydefect 0.10.1 for the correction"}, "notes": ["The remaining notes are on the crystal's structure and ground state.", "The gap in r²SCAN+rVV10 is typically 20 to 30% too narrow, by our tests."], "caution": "Some of these results are doubtful; see the notes after them.", "values": {"stable_charges": null, "transition_levels": null, "formation_energy_with_fermi_level_at_valence_band_top_eV": null, "formation_energy_with_fermi_level_in_mid_gap_eV": null}, "structure": {"cell": {"a": 7.521, "b": 11.63, "c": 8.576, "beta": 96.42}, "sites": [["Ge", "4e", 0, 0.0234, 0.25], ["H", "8f", 0.1211, 0.3599, 0.9066], ["H", "8f", 0.1205, 0.4313, 0.4075], ["H", "8f", 0.1636, 0.2899, 0.7294], ["H", "8f", 0.1636, 0.3603, 0.2314], ["C", "8f", 0.0984, 0.3631, 0.7784], ["C", "8f", 0.0984, 0.434, 0.2791], ["O", "8f", 0.1817, 0.4645, 0.7239], ["Cl", "8f", 0.0173, 0.1592, 0.4465]], "relaxed_in": "r²SCAN+rVV10", "starting_structure": "a measured one from the Crystallography Open Database"}, "ground_state": {"method": "r²SCAN+rVV10", "program": "our DFT code", "energy_above_hull_meV_per_atom": 179, "magnetic_order": "none"}, "notes_on_the_results": {"notes": ["Charges from +3 to −1 were calculated, in a supercell of 102 atoms whose images lie 10.8 Å apart. There, at one mean-value k-point, away from Γ, VASP relaxed eleven defect structures with PBEsol, and then, with r²SCAN+rVV10, the best at each charge that the defect held. A relaxation stops, often at its first step in the second functional, once it is predicted to gain under 4 meV more in the first or 8 meV in the second, and that gain is counted. One that runs out of steps may have up to 50 meV left. The size correction (after Kumagai and Oba) uses a static permittivity of 3.7 to 7.9 by axis. Of three sites it is on the one that is lowest at a charge of +1, by 0.05 and 1.09 eV in PBEsol. Its other charges were started only there, and on another site its levels may differ. Of the four sites that H has, only three were calculated.", "The band edges are HSE06's, by our DFT code, 5.2 eV apart. Aligned by the mean electrostatic potential, HSE06's valence-band top lies 0.44 eV below r²SCAN+rVV10's, and its conduction-band bottom 0.40 eV above r²SCAN+rVV10's, whose gap is 4.37 eV with the supercell's settings. Unless it is said below, a deep level stays put while those edges move, so its depth changes by that edge's shift.", "The defect's levels aren't settled, since at a charge of +1 a run didn't finish or didn't settle, and at a charge of +3 the whole cell rearranged. Started from the same rearrangement, the perfect supercell gains nothing that matters in PBEsol, so the rearrangement is the defect's own, and reaches too far for this cell.", "The study goes on without counting those runs of the defect, so none of the numbers below is settled. That leaves no calculated state at a charge of +3, though one there may be stable. It may lie far lower, so any formation energy below may be far too high, and any charge beyond those that were calculated is a guess. As the Fermi level rises through the gap, the defect's charge goes from +1 to 0, then −1. (+1/0) lies 1.59 eV above the valence-band top and 3.63 eV below the conduction-band bottom. (0/−1) lies 1.91 eV above the valence-band top and 3.31 eV below the conduction-band bottom.", "At a charge of +1, its nearest C (at first 1.09 Å away) moves about 0.5 Å outwards. At a charge of 0, with one unpaired electron and 72% of the atoms' spin on one C, its nearest C (at first 1.09 Å away) moves about 0.15 Å outwards. At a charge of −1, one H atom nearby moves 1.8 Å, into the empty site (so that the vacancy is then on that atom's site), and then has 1 C at 1.09 Å, while one other H atom moves 1.1 Å.", "Formation energy, not settled: 1.05 eV with the Fermi level in mid-gap (0.17 eV at the valence-band top and −1.56 eV at the conduction-band bottom), with a chemical potential, counted from the element at 0 K, of −0.32 eV for H, in equilibrium with elemental C and solid CH₄ from the Materials Project. By these energies the crystal can't form from Cl₂, H₂ and O₂ at 1000 K and 1 bar (−1.20 eV for Cl, −0.71 eV for H and −1.10 eV for O), so, of the growths that its competing phases allow, the one that needs the least of those gases is taken, whether or not it is the best. Where the energy is below zero, the defect would form until it had moved the Fermi level. These energies put the crystal 179 meV per atom above its competing phases of other formulas, so it is taken as level with them, which narrows the chemical potentials' range or fixes them.", "At a charge of 0 the defect can capture an electron from the conduction-band bottom, which frees 3.31 eV. Its luminescence isn't settled, since its levels aren't, so these numbers are only for information. The atoms then rearrange, by 8.9 amu^½ Å in mass-weighted distance, and give 3.17 eV to phonons, so the emission peaks at 0.14 eV. Of that relaxation, 0.31 eV is the correction for the cell's size, mostly for the ions' polarisation beyond it. The motion and its forces are only those within the cell. An atom moves by 1.5 Å or more, so that distance is too long if a like site lies nearer. By the forces that set off that motion, the phonons' mean energy is 46 meV, and so the Huang–Rhys factor is 69. That makes the band 0.90 eV wide at half its height in the cold, and 1.06 eV at 300 K. The two states' parabolas cross 0.00 eV up, which is the classical barrier to capture without light. Any error in HSE06's gap passes into these energies.", "At a charge of +3 and +1 at least one starting structure didn't settle, or rearranged the whole cell, and is left out.", "These further numbers aren't settled. A state at a charge of +3 isn't counted, since the whole cell rearranged. If it is counted, then by r²SCAN+rVV10's own states, at +3, +2, +1, 0 and −1, (+3/+1) lies 0.14 eV above the valence-band top.", "At a charge of −1 the vacancy has moved from the site that is named to a neighbouring one, which may be of another kind. Only the nearest neighbours are listed, so longer bonds may be left out."], "on_the_method": {"known_error": "This sort of defect wasn't checked systematically, but donors' levels deeper than 0.1 eV were 0.4 eV from measured ones on average, and anion vacancies' 0.6 eV; formation energies were 0.5 eV off for Schottky and Frenkel pairs, nearly all in halides, and a like calculation of neutral oxygen vacancies was 0.8 eV off."}}, "run_times": {"this_property": ["Our DFT code, r²SCAN single point (34 atoms, 24 k-points): 12 s on 4 vCPUs (AMD EPYC).", "Our DFT code, r²SCAN single point (34 atoms, 135 k-points): 14 s on 16 vCPUs (AMD EPYC).", "Our DFT code, r²SCAN single point with band energies, 4 runs (34 atoms, 24 k-points): from 8 s (bands at 49 k-points) to 15 s (bands at 78 k-points) on 16 vCPUs (AMD EPYC), summing to 41 s.", "Our DFT code, HSE06 single point with band energies (34 atoms, 18 k-points, bands at 3 k-points): 93 s on 16 vCPUs (AMD EPYC).", "Our DFT code, r²SCAN single point with band energies (34 atoms, 63 k-points, bands at 4 k-points): 9 s on 16 vCPUs (AMD EPYC).", "Our DFT code, r²SCAN DFPT Γ-point phonons, permittivity and Born charges with their ground state (34 atoms, 24 k-points, further k-points of its own for the field's response): 58 s on 16 vCPUs (AMD EPYC).", "pydefect, finite-size charge corrections, 16 runs: 2 to 3 s each on 4 vCPUs (AMD EPYC), summing to 41 s.", "Its runs, timed or not, include those on the perfect crystal, and any on an element, but not those behind its hull of competing phases."]}}